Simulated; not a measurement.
{"series": "The ions of Hf(OH2)X4, in the gas", "what_changes": "the ligand X", "about": "These values are gathered from the members' own records, and the series may have further members that aren't given here. A pair of members is compared in the methods that have both. The methods disagree on it if two put it in opposite orders, each by more than any stated margin, and it's otherwise too close to tell if one is within that margin. Signs are counted likewise. A percentage is null where the mean size is within the margin. Agreement between methods doesn't show that they're right.", "quantities": [{"quantity": "the vertical ionisation energy, in eV", "methods_and_checks": ["Single points in PySCF, in a triple-zeta basis with diffuse functions (quadruple zeta for CCSD(T)), on ωB97X-D3(BJ) structures, with a shared spin–orbit shift and, unless the value is vertical, zero-point energy. A member may never have been made. The check that follows covers only the members that are marked as within it. On 24 measured vertical ionisation energies of transition metals' compounds (d⁰ and d¹⁰ halides and oxides, metallocenes and two carbonyls), ωB97M-V is off by a mean of 0.22 eV (2.3%), which passes the limit of 5% that was set beforehand, as do its trends."], "members": [{"member": "HfF4(OH2) (X = F)", "note": "ωB97M-V is 0.45 eV from CCSD(T) for this value, so the main value is unsure.", "ωB97M-V": 13.83, "PBE0-D3(BJ)": 13.21, "r²SCAN-D4": 12.56, "B2GP-PLYP-D3(BJ)": 14.24, "CCSD(T)": 14.27}, {"member": "HfCl4(OH2) (X = Cl)", "ωB97M-V": 11.28, "PBE0-D3(BJ)": 10.84, "r²SCAN-D4": 10.54, "B2GP-PLYP-D3(BJ)": 11.25, "CCSD(T)": 11.35}, {"member": "Hf(OMe)4(OH2) (X = OMe, methoxo)", "ωB97M-V": 9.59, "PBE0-D3(BJ)": 8.93, "r²SCAN-D4": 8.46, "B2GP-PLYP-D3(BJ)": 9.31}], "agreement": {"margin": 0.05, "all methods": {"on_each_member's_sign": {"agree": 3, "disagree": 0}, "on_each_pair's_order": {"agree": 3, "disagree": 0}}, "PBE0-D3(BJ) against ωB97M-V": {"on_each_member's_sign": {"agree": 3, "disagree": 0}, "on_each_pair's_order": {"agree": 3, "disagree": 0}, "mean_difference": -0.573, "mean_absolute_difference_as_percent_of_the_mean_size": 5.0, "mean_absolute_difference_in_changes_between_members_as_percent_of_their_mean_size": 5.2}, "r²SCAN-D4 against ωB97M-V": {"on_each_member's_sign": {"agree": 3, "disagree": 0}, "on_each_pair's_order": {"agree": 3, "disagree": 0}, "mean_difference": -1.05, "mean_absolute_difference_as_percent_of_the_mean_size": 9.0, "mean_absolute_difference_in_changes_between_members_as_percent_of_their_mean_size": 12.5}, "B2GP-PLYP-D3(BJ) against ωB97M-V": {"on_each_member's_sign": {"agree": 3, "disagree": 0}, "on_each_pair's_order": {"agree": 3, "disagree": 0}, "mean_difference": 0.0333, "mean_absolute_difference_as_percent_of_the_mean_size": 2.1, "mean_absolute_difference_in_changes_between_members_as_percent_of_their_mean_size": 16.3}, "CCSD(T) against ωB97M-V": {"on_each_member's_sign": {"agree": 2, "disagree": 0}, "on_each_pair's_order": {"agree": 1, "disagree": 0}, "mean_difference": 0.255, "mean_absolute_difference_as_percent_of_the_mean_size": 2.0, "mean_absolute_difference_in_changes_between_members_as_percent_of_their_mean_size": 14.5}}}, {"quantity": "the adiabatic ionisation energy, in eV", "methods_and_checks": ["Single points in PySCF, in a triple-zeta basis with diffuse functions (quadruple zeta for CCSD(T)), on ωB97X-D3(BJ) structures, with a shared spin–orbit shift and, unless the value is vertical, zero-point energy. A member may never have been made. Each ion has the lowest form that any start reached. Other isomers weren't searched for, and may lie lower. The check that follows covers only the members that are marked as within it. On 23 measured adiabatic ionisation energies of transition metals' compounds (small oxides, carbonyls, Cp compounds and three monofluorides), ωB97M-V is off by a mean of 0.22 eV (2.9%), which passes the limit of 5% that was set beforehand, as do its trends."], "members": [{"member": "HfF4(OH2) (X = F)", "note": "HfF4(OH2)⁺ has 1 stretched or broken Hf–O bond (4.39 Å). Without the long bond, its pieces are HfF4 (Hirshfeld charge +0.39) and OH2 (Hirshfeld charge +0.61). DFT tends to favour such a sharing of the charge falsely. So this value isn't comparable with an intact ion's.", "ωB97M-V": 11.95, "PBE0-D3(BJ)": 11.74, "r²SCAN-D4": 11.76, "B2GP-PLYP-D3(BJ)": 11.96, "CCSD(T)": 12.02}, {"member": "HfCl4(OH2) (X = Cl)", "ωB97M-V": 10.2, "PBE0-D3(BJ)": 10.01, "r²SCAN-D4": 9.97, "B2GP-PLYP-D3(BJ)": 10.18, "CCSD(T)": 10.29}, {"member": "Hf(OMe)4(OH2) (X = OMe, methoxo)", "ωB97M-V": 8.41, "PBE0-D3(BJ)": 8.25, "r²SCAN-D4": 8.13, "B2GP-PLYP-D3(BJ)": 8.45}], "agreement": {"margin": 0.05, "all methods": {"on_each_member's_sign": {"agree": 3, "disagree": 0}, "on_each_pair's_order": {"agree": 3, "disagree": 0}}, "PBE0-D3(BJ) against ωB97M-V": {"on_each_member's_sign": {"agree": 3, "disagree": 0}, "on_each_pair's_order": {"agree": 3, "disagree": 0}, "mean_difference": -0.187, "mean_absolute_difference_as_percent_of_the_mean_size": 1.8, "mean_absolute_difference_in_changes_between_members_as_percent_of_their_mean_size": 1.4}, "r²SCAN-D4 against ωB97M-V": {"on_each_member's_sign": {"agree": 3, "disagree": 0}, "on_each_pair's_order": {"agree": 3, "disagree": 0}, "mean_difference": -0.233, "mean_absolute_difference_as_percent_of_the_mean_size": 2.3, "mean_absolute_difference_in_changes_between_members_as_percent_of_their_mean_size": 2.5}, "B2GP-PLYP-D3(BJ) against ωB97M-V": {"on_each_member's_sign": {"agree": 3, "disagree": 0}, "on_each_pair's_order": {"agree": 3, "disagree": 0}, "mean_difference": 0.01, "mean_absolute_difference_as_percent_of_the_mean_size": 0.2, "mean_absolute_difference_in_changes_between_members_as_percent_of_their_mean_size": 1.7}, "CCSD(T) against ωB97M-V": {"on_each_member's_sign": {"agree": 2, "disagree": 0}, "on_each_pair's_order": {"agree": 1, "disagree": 0}, "mean_difference": 0.08, "mean_absolute_difference_as_percent_of_the_mean_size": 0.7, "mean_absolute_difference_in_changes_between_members_as_percent_of_their_mean_size": 1.1}}}, {"quantity": "the adiabatic electron affinity, in eV", "methods_and_checks": ["Single points in PySCF, in a triple-zeta basis with diffuse functions (quadruple zeta for CCSD(T)), on ωB97X-D3(BJ) structures, with a shared spin–orbit shift and, unless the value is vertical, zero-point energy. A member may never have been made. Each ion has the lowest form that any start reached. Other isomers weren't searched for, and may lie lower. The check that follows covers only the members that are marked as within it. On 36 measured adiabatic electron affinities of transition metals' compounds (mostly oxides and carbonyls, with only two halides), ωB97M-V is off by a mean of 0.20 eV (9.8%), which passes the limit of 12% that was set beforehand, as do its trends."], "members": [{"member": "HfF4(OH2) (X = F)", "note": "HfF4(OH2)⁻ has 1 stretched or broken Hf–O bond (3.93 Å). Without the long bond, its pieces are HfF4 (Hirshfeld charge -0.87) and OH2 (Hirshfeld charge -0.13). So this value isn't comparable with an intact ion's.", "ωB97M-V": 0.09, "PBE0-D3(BJ)": 0.18, "r²SCAN-D4": 0.17, "B2GP-PLYP-D3(BJ)": 0.11, "CCSD(T)": 0.13}, {"member": "HfCl4(OH2) (X = Cl)", "ωB97M-V": 0.96, "PBE0-D3(BJ)": 0.92, "r²SCAN-D4": 0.91, "B2GP-PLYP-D3(BJ)": 0.83, "CCSD(T)": 0.91}, {"member": "Hf(OMe)4(OH2) (X = OMe, methoxo)", "note": "In ωB97M-V the anion lies above the neutral and a free electron, so it's at best metastable. Hf(OMe)4(OH2)⁻ holds its electron so weakly that more diffuse functions might bind it markedly more.", "ωB97M-V": -0.18, "PBE0-D3(BJ)": 0.01, "r²SCAN-D4": 0.0, "B2GP-PLYP-D3(BJ)": -0.11}], "agreement": {"margin": 0.05, "all methods": {"on_each_member's_sign": {"agree": 2, "disagree": 0, "too_close_to_tell": 1}, "on_each_pair's_order": {"agree": 3, "disagree": 0}}, "PBE0-D3(BJ) against ωB97M-V": {"on_each_member's_sign": {"agree": 2, "disagree": 0, "too_close_to_tell": 1}, "on_each_pair's_order": {"agree": 3, "disagree": 0}, "mean_difference": 0.08, "mean_absolute_difference_as_percent_of_the_mean_size": 26.0, "mean_absolute_difference_in_changes_between_members_as_percent_of_their_mean_size": 20.2}, "r²SCAN-D4 against ωB97M-V": {"on_each_member's_sign": {"agree": 2, "disagree": 0, "too_close_to_tell": 1}, "on_each_pair's_order": {"agree": 3, "disagree": 0}, "mean_difference": 0.07, "mean_absolute_difference_as_percent_of_the_mean_size": 25.2, "mean_absolute_difference_in_changes_between_members_as_percent_of_their_mean_size": 20.2}, "B2GP-PLYP-D3(BJ) against ωB97M-V": {"on_each_member's_sign": {"agree": 3, "disagree": 0}, "on_each_pair's_order": {"agree": 3, "disagree": 0}, "mean_difference": -0.0133, "mean_absolute_difference_as_percent_of_the_mean_size": 17.9, "mean_absolute_difference_in_changes_between_members_as_percent_of_their_mean_size": 17.5}, "CCSD(T) against ωB97M-V": {"on_each_member's_sign": {"agree": 2, "disagree": 0}, "on_each_pair's_order": {"agree": 1, "disagree": 0}, "mean_difference": -0.005, "mean_absolute_difference_as_percent_of_the_mean_size": 8.6, "mean_absolute_difference_in_changes_between_members_as_percent_of_their_mean_size": 10.3}}}, {"quantity": "the peak of the total cross section for ionisation by electrons, in Å²", "methods_and_checks": ["The binary-encounter-Bethe (BEB) model, on PySCF's Hartree–Fock orbitals with its threshold moved to DFT's ionisation energy, or on G₀W₀'s levels from ωB97X-D3(BJ). Both have core potentials beyond Ne. On 1 measured peak cross section of a transition metal's compound, BEB on Hartree–Fock's levels is off by 0.30 Å² (2.0%), but that is too few to judge."], "members": [{"member": "HfF4(OH2) (X = F)", "BEB on Hartree–Fock's levels": 8.97, "BEB on G₀W₀'s levels": 10.8}, {"member": "HfCl4(OH2) (X = Cl)", "BEB on Hartree–Fock's levels": 17.8, "BEB on G₀W₀'s levels": 20.1}, {"member": "Hf(OMe)4(OH2) (X = OMe, methoxo)", "BEB on Hartree–Fock's levels": 23.4, "BEB on G₀W₀'s levels": 27.0}], "agreement": {"BEB on G₀W₀'s levels against BEB on Hartree–Fock's levels": {"on_each_member's_sign": {"agree": 3, "disagree": 0}, "on_each_pair's_order": {"agree": 3, "disagree": 0}, "mean_difference": 2.58, "mean_absolute_difference_as_percent_of_the_mean_size": 15.4, "mean_absolute_difference_in_changes_between_members_as_percent_of_their_mean_size": 12.3}}}, {"quantity": "the mean static electronic polarisability, in Å³", "methods_and_checks": ["ωB97M-V without its VV10 term, in PySCF, with all electrons in x2c-TZVPPall and diffuse functions. The polarisability is the electronic part alone, from the dipole in small static fields. The check that follows covers only the members that are marked as within it. On 16 measured polarisabilities (of hydrides, halides, three metallocenes and OsO4), ωB97M-V is off by a mean of 0.31 Å³ (3.6%), which passes the limit of 6% that was set beforehand, as do its trends."], "members": [{"member": "HfF4(OH2) (X = F)", "ωB97M-V": 6.4}, {"member": "HfCl4(OH2) (X = Cl)", "ωB97M-V": 15.3}, {"member": "Hf(OMe)4(OH2) (X = OMe, methoxo)", "ωB97M-V": 17.6}]}]}